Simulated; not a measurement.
{"formula": "TaNb2S6", "space_group": "C2/m", "property": "relaxed structure and formation energy", "method": {"name": "r²SCAN+rVV10", "program": "dft", "known_error": "On layered crystals in our tests, it missed measured formation enthalpies by 0.08 eV per atom and volumes by 1.9% on average. Its competing phases and elements may have used any of our builds. Put on one zero, their energies agreed within 0.13 meV per atom in nine of ten, but about one magnetic run in fifty ended in another state."}, "notes": ["A learned potential took the relaxation's first steps, and DFT finished it. No distortion of lower symmetry was looked for, except any that an order of spins or orbitals brings, so the crystal may be unstable against one.", "The values with spin–orbit coupling rest on a further run, with no atom moved. All the others leave it out.", "The hull is built from a list of measured and predicted phases of these elements, in the same method. Most of those were relaxed by a learned potential and then loosely by DFT, which in a few left the potential's cell as it was.", "In our tests the cohesive energies of 22 transition metals missed by 0.4 eV per atom on average, and a compound carries its elements' errors in proportion.", "The states at the Fermi level are averaged over about 0.1 eV.", "A label such as S1 counts that element's sites, in the structure's order.", "The formation energy is relative to bcc Ta, bcc Nb and orthorhombic S₈.", "Our list of phases has no other structure of this formula, so none was compared."], "structure": {"cell": {"a": 15.695, "b": 3.376, "c": 7.18, "beta": 108.56}, "sites": [["Ta", "2a", 0, 0, 0], ["Nb", "4i", 0.3258, 0, 0.6513], ["S", "4i", 0.1643, 0, 0.0849], ["S", "4i", 0.1635, 0, 0.5896], ["S", "4i", 0.4979, 0, 0.7508]], "relaxed_in": "r²SCAN+rVV10", "before_relaxation": {"source": "a calculated one from the Alexandria database", "space_group": "C2/m", "cell": {"a": 16.729, "b": 3.387, "c": 7.777, "beta": 113.9}, "sites": [["Ta", "2a", 0, 0, 0], ["Nb", "4i", 0.3264, 0, 0.6528], ["S", "4i", 0.16, 0, 0.0973], ["S", "4i", 0.1688, 0, 0.5767], ["S", "4i", 0.4936, 0, 0.7641]]}}, "values": {"formation_energy_eV_per_atom": -1.189, "energy_above_hull_meV_per_atom": 31, "cohesive_energy_eV_per_atom": 5.67, "band_gap_eV": 0.0, "states_at_fermi_level_per_eV_per_atom": 0.41, "unenhanced_sommerfeld_coefficient_mJ_per_K2_per_mol_of_atoms": 0.97, "density_g_per_cm3": 5.15, "volume_Å3_per_atom": 20.04, "magnetic_order": "none", "formation_energy_with_spin_orbit_eV_per_atom": -1.187, "band_gap_with_spin_orbit_eV": 0.0, "states_at_fermi_level_with_spin_orbit_per_eV_per_atom": 0.41, "dimensions_of_bonding": 2, "is_polar": false, "nearest_neighbours_Å": {"Nb–S": 2.44, "Ta–S": 2.45}, "neighbours": {"Ta": "6 S at 2.45 Å [TaS₆ octahedron]", "Nb": "6 S at 2.44 to 2.56 Å and 2 Nb at 3.15 Å [NbS₆ octahedron, angles 84 to 100°]", "S1": "1 Ta at 2.45 Å and 2 Nb at 2.50 Å", "S2": "3 Nb (1 at 2.44 and 2 at 2.46 Å)", "S3": "2 Ta at 2.45 Å and 1 Nb at 2.56 Å"}, "shortest_distances_of_other_pairs_Å": {"Ta–Ta": 3.38, "Ta–Nb": 3.5}, "lowest_mixture_of_other_formulas": [{"formula": "NbS2", "space_group": "P6_3/mmc", "share_of_atoms": 0.667, "formation_energy_eV_per_atom": -1.225, "structure_is_from": "the Materials Project"}, {"formula": "TaS2", "space_group": "P6_3/mmc", "share_of_atoms": 0.333, "formation_energy_eV_per_atom": -1.209, "structure_is_from": "the Materials Project"}], "energy_above_that_mixture_meV_per_atom": 31}, "notes_on_the_results": {"notes": ["Through its 6 S, Ta shares edges with 2 Ta and 4 Nb. Through its 6 S, Nb shares edges with 2 Ta and 4 Nb.", "The strongest bonds, judged by their lengths, form layers, and the shortest contact between those is S–S at 3.55 Å.", "The relaxed crystal is itself among the listed phases, one from Alexandria.", "No lower state came from starting with parallel or opposed spins."]}, "run_times": {"relaxation_and_ground_state": ["The learned potential PET-MAD, first guess at the structure, which DFT may not use (9 atoms): 14 s on 4 vCPUs (Intel Xeon).", "r²SCAN+rVV10 single point, 2 runs (9 atoms): 9 s (192 k-points, light settings) and 13 s (60 k-points, spin-polarised) on 4 vCPUs (AMD EPYC).", "r²SCAN+rVV10 single point, 8 runs (spin-polarised, light settings): from 7 s (9 atoms, 192 k-points) to 16 s (18 atoms, 96 k-points) on 16 vCPUs (AMD EPYC), summing to 89 s.", "r²SCAN+rVV10 relaxation, 2 runs (9 atoms): 15 s (525 k-points, 4 steps) and 16 s (225 k-points, 8 steps) on 16 vCPUs (AMD EPYC).", "r²SCAN+rVV10 single point with band energies (9 atoms, 288 k-points, bands at 386 k-points): 12 s on 16 vCPUs (AMD EPYC).", "r²SCAN+rVV10 single point with density of states (9 atoms, 108 k-points, 864-point k-mesh for the density of states): 8 s on 16 vCPUs (AMD EPYC).", "r²SCAN+rVV10+SOC single point with density of states (9 atoms, 108 k-points, 864-point k-mesh for the density of states): 24 s on 16 vCPUs (AMD EPYC).", "Together these used 46 vCPU-minutes."]}}